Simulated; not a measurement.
{"formula": "CrSbSe3", "space_group": "P2_1/m", "property": "electric field gradients and quadrupole couplings", "method": {"name": "r²SCAN+rVV10", "program": "dft", "known_error": "In our tests on 74 crystals, none a known magnet or with a U, 83 quadrupole couplings lay typically 10% from the measured ones, but small ones can be far off, and in four salts with nearly degenerate d orbitals Fe's Mössbauer splittings were mostly 1.6 to 3 times too large."}, "notes": ["The gradients are for atoms at rest. Vzz is the tensor's principal value of largest size. A coupling is the size of eQVzz/h, for the isotope's tabulated quadrupole moment Q (Stone, IAEA, INDC(NDS)-0833, 2021). A site's number counts its element's sites in the structure's order.", "Spin–orbit coupling is left out, which can move the gradients at and beside Sb. In our tests it moved some heavy elements' by next to nothing, and Bi's in Bi₂Se₃ by over half.", "The gradients are those of the magnetic state, whose order, uneven filling of the orbitals or slight distortion can give a site a gradient or an asymmetry that the structure's symmetry forbids. Where it makes a site's atoms differ, the largest is given. An NQR line leaves out the hyperfine field of that order, which would split it.", "The remaining notes are on the crystal's structure and ground state.", "r²SCAN+rVV10 can choose the wrong magnetic order, or give one to a crystal that really has none."], "caution": "The crystal's structure or ground state is in some doubt; see the notes after the results.", "values": {"sites": {"Cr": {"Vzz_1e21_V_per_m2": 0.74, "asymmetry": 0.74, "isotope": "53Cr", "quadrupole_coupling_size_MHz": 2.68, "highest_NQR_line_MHz": 1.46}, "Sb": {"Vzz_1e21_V_per_m2": -12.1, "asymmetry": 0.27, "Vzz_axis": "at 42° to its shortest bond (to Se)", "isotope": "121Sb", "quadrupole_coupling_size_MHz": 158, "highest_NQR_line_MHz": 46.8}, "Se1": {"Vzz_1e21_V_per_m2": 21.7, "asymmetry": 0.27}, "Se2": {"Vzz_1e21_V_per_m2": -20.7, "asymmetry": 0.04}, "Se3": {"Vzz_1e21_V_per_m2": 3.24, "asymmetry": 0.4}}}, "structure": {"cell": {"a": 6.75, "b": 3.789, "c": 9.477, "beta": 90.03}, "sites": [["Cr", "2e", 0.0733, 0.25, 0.3312], ["Sb", "2e", 0.4179, 0.25, 0.6987], ["Se", "2e", 0.0713, 0.25, 0.8242], ["Se", "2e", 0.3858, 0.25, 0.1601], ["Se", "2e", 0.7942, 0.25, 0.5121]], "relaxed_in": "r²SCAN+rVV10", "starting_structure": "a calculated one from the Alexandria database"}, "ground_state": {"method": "r²SCAN+rVV10", "program": "dft", "energy_above_hull_meV_per_atom": 46, "magnetic_order": "ferromagnetic", "kind_of_order_is_decided_in_this_method": false}, "notes_on_the_results": {"notes": ["By Löwdin's projections, Sb's p orbital along the axis of Vzz holds 0.91 electrons, and the two across it 0.80 each on average. These counts move charge from anions to cations, so they compare only between sites with like neighbours, and to about 0.03 electron. In our tests an imbalance of under 0.2 electron followed the gradient poorly.", "The remaining notes are on the crystal's structure and ground state.", "The crystal lies 46 meV per atom above another structure of this formula, one from the Materials Project in space group Pnma.", "The magnetic order is undecided, since the lowest states are too close to rank with confidence.", "The gap depends on the order: in r²SCAN+rVV10 and on the same k-points, another state, with opposed spins and no net moment, has a gap that is 0.22 eV wider.", "Calculated moments can open a gap as narrow as this crystal's in one that is really a metal, as r²SCAN's do in TaSe₂, though a real gap may also be wider."]}, "run_times": {"this_property": ["r²SCAN+rVV10 single point with electric field gradients (10 atoms, 160 k-points, spin-polarised): 28 s on 16 vCPUs (AMD EPYC).", "r²SCAN+rVV10 single point (10 atoms, 160 k-points, spin-polarised): 47 s on 16 vCPUs (AMD EPYC).", "Together these used 20 vCPU-minutes."]}}